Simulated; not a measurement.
{"formula": "Ca2IrAg", "space_group": "P4/mmm", "property": "Mössbauer parameters", "of": {"nucleus": "193Ir"}, "method": {"name": "r²SCAN", "program": "dft", "known_error": "These runs use's own PAW data, which differ from the ground state's."}, "notes": ["Spin–orbit coupling is left out, which can move the gradients at and beside Ir. In our tests it moved some heavy elements' by next to nothing, and Bi's in Bi₂Se₃ by over half."], "structure": {"cell": {"a": 3.417, "c": 7.544}, "sites": [["Ca", "2g", 0, 0, 0.2209], ["Ir", "1c", 0.5, 0.5, 0], ["Ag", "1d", 0.5, 0.5, 0.5]], "relaxed_in": "r²SCAN", "starting_structure": "a calculated one from the Alexandria database"}, "values": {"sites": {"Ir": {"isomer_shift_mm_per_s": 1.28, "quadrupole_splitting_mm_per_s": 2.08, "Vzz_1e21_V_per_m2": 13.5, "asymmetry": 0, "Vzz_axis": "along c"}}}, "ground_state": {"method": "r²SCAN", "program": "dft", "energy_above_hull_meV_per_atom": 97, "magnetic_order": "none"}, "notes_on_the_results": {"notes": ["The parameters are for atoms at rest. Velocities are for the γ ray of 73 keV. The splitting has the sign of eQVzz, for the ground level's tabulated quadrupole moment Q of +751 mb (Stone, IAEA, INDC(NDS)-0833, 2021).", "By Löwdin's projections in the DFT code, Ir's d orbitals hold 8.30 electrons, and dxy + dx²−y² − (dxz + dyz)/2 − dz² is −0.12, with z along the axis of Vzz. These counts move charge from anions to cations, so they compare only between sites with like neighbours, and to about 0.03 electron. A positive imbalance makes Vzz more positive, but uneven p orbitals, which aren't counted, often outweigh it.", "The isomer shift is against Ir metal, from the density at the nucleus by a straight line that is fitted to the measured shifts of 7 sites. So few sites make the known error itself unsure, and five of them are complex ions, which we calculated in salts of our own choice."]}, "run_times": {"this_property": ["r²SCAN single point with electric field gradients (4 atoms, 11,520 k-points): 82 s on 4 vCPUs (Intel Xeon).", "r²SCAN single point with electric field gradients on a coarser k-mesh as a check (4 atoms, 4,536 k-points): 49 s on 4 vCPUs (Intel Xeon).", "r²SCAN single point (4 atoms, 2,352 k-points): 24 s on 4 vCPUs (Intel Xeon).", "Together these used 10 vCPU-minutes."]}}